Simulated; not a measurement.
{"formula": "EuCmV2O8", "space_group": "I-4m2", "property": "orbital make-up of the electronic states", "method": {"name": "r²SCAN, with Löwdin's projections of the states", "program": "our DFT code", "known_error": "In our tests on 61 crystals, our DFT code and VASP agreed within 0.05 eV on a centre and 1 point on a share nine times in ten, but another choice of orbitals often changes a share by 10 to 60% of itself, and typically moves a centre by 0.1 eV, or by 0.3 for an early metal's d and 0.7 for a metal's p."}, "notes": ["Our DFT code projects the states on free atoms' orbitals, made orthogonal by Löwdin's method, and our own script averages over energy, so counts and shares are approximate.", "A shell's centre is the mean energy of the middle 80% of its filled states, over all its element's atoms, and its marks are the means around their 10% and 90% points. Its count includes its share of the bonds, so a formally empty shell has one too.", "What a shell has below the lowest energy that is counted, as in the 2s bands of N, O and F, is left out, so its count can be short.", "Energies are from the valence-band top, and states are counted down to −12 eV. A shell may have gaps between its marks, so its centre is a mean and needn't be a level. Weight in a distant band can pull a mark far out, and the centre too.", "In reality the 5f states of Cm are much changed by spin–orbit coupling and by correlation, which are left out, so their figures are only a rough guide.", "The shares of the highest filled and the lowest empty state are means over any states that are degenerate with them. Those within 0.3 eV can differ, since a flatter band nearby can outweigh that state.", "The rest of the states lies in shells that aren't named, such as most elements' outer s, or in no orbital, as between the atoms. Most metals' empty p shells aren't projected on, so their neighbours' counts and shares take in part of that weight.", "The d shells of Eu and Cm are wide enough to take in part of the neighbours' states, so their weight in the filled states can be too high.", "These states are calculated without spin–orbit coupling, which would split Eu 4f.", "The remaining notes are on the crystal's structure and ground state.", "Nearly all the compounds of Cm from which the hull is built are copies of like elements' compounds, so a missing competing phase is likelier than usual.", "r²SCAN puts Eu's filled 4f levels too high, which narrows the gap of a compound of divalent Eu or closes it, and its volume can be 5% too small. It also binds trivalent Eu too weakly, by about 0.6 eV for each Eu atom beyond its usual error, in our test against measurement.", "Beside the open 4f shell of trivalent Ce, Eu or Yb, the gap in r²SCAN usually opens at the 4f levels, and was 4 to 8 times too narrow in our tests on five oxides.", "r²SCAN can choose the wrong magnetic order, or give one to a crystal that really has none."], "caution": "The crystal's structure or ground state is in some doubt; see the notes after the results.", "structure": {"cell": {"a": 7.276, "c": 6.392}, "sites": [["Eu", "2a", 0, 0, 0], ["Cm", "2c", 0, 0.5, 0.25], ["V", "2b", 0, 0, 0.5], ["V", "2d", 0, 0.5, 0.75], ["O", "8i", 0.1812, 0, 0.6702], ["O", "8i", 0.3183, 0, 0.0804]], "relaxed_in": "r²SCAN", "starting_structure": "a guess, made by putting other elements into another crystal's structure, with its cell estimated from like compounds, by learned potentials and a fit to DFT's volumes"}, "values": {"filled_shells": {"Eu 5d": {"electrons_per_atom": 1.1, "centre_eV": -3.19, "lower_mark_eV": -4.3, "upper_mark_eV": -1.7}, "Eu 4f": {"electrons_per_atom": 6.1, "centre_eV": -1.27, "lower_mark_eV": -2.2, "upper_mark_eV": -0.6}, "Cm 6d": {"electrons_per_atom": 1.1, "centre_eV": -3.2, "lower_mark_eV": -4.3, "upper_mark_eV": -1.5}, "Cm 5f": {"electrons_per_atom": 7.1, "centre_eV": -0.44, "lower_mark_eV": -2.0, "upper_mark_eV": -0.1}, "V 3d": {"electrons_per_atom": 2.9, "centre_eV": -3.61, "lower_mark_eV": -4.4, "upper_mark_eV": -2.5}, "O 2p": {"electrons_per_atom": 4.8, "centre_eV": -2.58, "lower_mark_eV": -4.2, "upper_mark_eV": -1.0}}, "shares_within_0.3_eV_of_the_valence_band_top_percent": {"Cm 5f": 74, "O 2p": 21, "Eu 4f": 2, "V 3d": 1, "Cm 6d": 1, "the rest": 1}, "shares_within_0.3_eV_of_the_conduction_band_bottom_percent": {"Eu 4f": 87, "O 2p": 8, "Cm 5f": 2, "V 3d": 1, "the rest": 1}, "shares_of_the_highest_filled_state_percent": {"Cm 5f": 68, "O 2p": 28, "Cm 6d": 1, "Eu 4f": 1, "V 3d": 1, "the rest": 1}, "shares_of_the_lowest_empty_state_percent": {"Eu 4f": 89, "O 2p": 6, "Cm 5f": 2, "V 3d": 1, "the rest": 1}}, "ground_state": {"method": "r²SCAN", "program": "our DFT code", "energy_above_hull_meV_per_atom": 4, "magnetic_order": "antiferromagnetic"}, "notes_on_the_results": {"notes": ["The remaining notes are on the crystal's structure and ground state.", "Its Eu has a moment of about 6 μB, which marks it as trivalent, or nearly so. The real trivalent ion has no moment in its ground state, since its orbital moment, which is left out here, cancels its spin. r²SCAN also puts its one empty majority-spin 4f level at or just above the Fermi level, which closes any real gap or makes it far too narrow.", "In its magnetic order, a distortion strains the crystal by up to 0.3% and shifts atoms by up to 0.03 Å, which is averaged out in the structure that is given.", "A further run with spin–orbit coupling ended with markedly other moments than the ground state's, which may or may not be the coupling's doing."]}, "run_times": {"this_property": ["Our DFT code, r²SCAN single point with density of states (24 atoms, 108 k-points, 600-point k-mesh for the density of states, spin-polarised): 23 min on 16 vCPUs (Intel Xeon)."]}}